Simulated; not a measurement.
{"material": "amorphous Ti₅₃Zr₄₇", "nominal_atomic_percent": {"Ti": 53.0, "Zr": 47.0}, "how_its_cells_were_made": "The learned potential PET-MAD-S 1.6 cooled 6 melts of about 100 atoms (starting temperature 1600 to 1800 K) at 14 to 130 K/ps, with its pressure corrected to DFT's, to 45% of their starting temperature, and then to 300 K in a few ps. VASP, in r²SCAN at one k-point, without spin, then relaxed each glass's atoms and volume at 0 K. So fast a quench leaves more disorder than a real glass has, and the composition may really crystallise or unmix.", "cell": "Number 3 of 6. One cell's values scatter about the glass's.", "atoms_in_the_cell": {"Ti": 53, "Zr": 47}, "structure": {"method": "A learned potential's quench, relaxed in r²SCAN by VASP.", "cubic_cell_side_angstrom": 12.623, "positions_angstrom": {"Ti": [[7.09, 9.29, 0.62], [3.59, 10.73, 1.19], [5.3, 10.23, 5.37], [9.11, 12.27, 1.79], [10.0, 3.61, 7.27], [10.07, 0.85, 11.71], [10.82, 10.83, 3.75], [7.02, 2.73, 5.61], [7.28, 4.31, 7.68], [4.96, 8.92, 8.07], [1.54, 7.53, 11.1], [11.65, 6.97, 10.33], [3.71, 7.79, 5.57], [6.1, 0.27, 5.61], [11.17, 5.25, 12.52], [6.94, 6.89, 10.61], [1.16, 9.99, 12.37], [6.02, 1.91, 8.26], [4.63, 5.97, 7.7], [4.22, 7.06, 10.12], [2.86, 2.82, 12.05], [6.54, 7.84, 5.35], [5.85, 5.18, 5.38], [10.87, 7.94, 4.15], [11.49, 11.6, 0.83], [8.32, 4.71, 12.16], [8.07, 7.62, 2.99], [11.31, 9.32, 11.74], [2.54, 4.32, 4.68], [12.48, 7.2, 0.83], [3.83, 12.19, 3.8], [2.67, 9.63, 3.8], [0.99, 2.18, 10.08], [4.4, 3.42, 6.7], [4.67, 8.89, 12.08], [7.45, 0.02, 10.04], [1.79, 5.85, 6.54], [3.33, 1.53, 8.83], [12.29, 12.0, 10.82], [7.45, 1.31, 12.53], [10.81, 3.43, 11.01], [3.92, 5.36, 12.16], [2.67, 4.32, 1.75], [1.68, 2.91, 7.22], [0.99, 11.89, 4.79], [8.4, 1.2, 7.56], [8.3, 2.63, 10.05], [5.59, 11.55, 11.8], [3.31, 0.91, 6.11], [1.16, 4.84, 11.89], [6.62, 9.71, 10.18], [9.9, 9.38, 1.71], [5.08, 1.52, 10.99]], "Zr": [[1.46, 12.25, 1.82], [9.54, 8.7, 9.41], [2.93, 9.99, 10.0], [9.2, 7.47, 12.28], [11.98, 1.6, 6.02], [11.4, 7.02, 7.29], [5.69, 3.5, 0.77], [6.2, 11.61, 2.09], [1.7, 1.86, 3.83], [10.08, 5.9, 2.32], [9.91, 11.65, 9.15], [4.94, 11.81, 8.68], [7.46, 10.85, 7.35], [7.9, 10.34, 3.97], [12.1, 4.69, 5.38], [4.67, 2.65, 3.8], [1.15, 6.69, 3.66], [7.28, 7.24, 7.9], [12.56, 9.52, 9.05], [11.33, 11.15, 6.62], [8.87, 5.92, 5.56], [7.34, 1.56, 3.0], [8.84, 10.89, 11.89], [0.59, 8.89, 5.71], [1.1, 12.4, 8.1], [2.01, 7.49, 8.35], [7.35, 4.7, 2.83], [2.9, 10.55, 6.71], [5.78, 4.24, 10.18], [9.32, 8.94, 6.29], [2.49, 12.58, 11.42], [9.35, 5.5, 9.47], [0.21, 9.44, 2.52], [12.47, 4.04, 2.41], [2.69, 7.56, 1.11], [9.16, 0.22, 5.13], [4.42, 5.94, 3.13], [0.12, 1.96, 0.24], [11.1, 1.66, 8.91], [6.19, 6.65, 0.67], [4.14, 1.0, 1.2], [12.45, 4.67, 8.73], [2.8, 4.51, 9.43], [5.24, 8.79, 2.8], [9.68, 2.86, 1.22], [9.62, 3.24, 4.39], [11.46, 1.02, 3.06]]}}, "density": {"method": "The volume that VASP's r²SCAN gave after the learned potential's quench.", "known_error": "Against 31 measured amorphous metals it was 3% high on average, and its root-mean-square error in a change was 9%.", "g_per_cm3": 5.63}, "resistivity": {"method": "Calculated by the Kubo–Greenwood formula, in r²SCAN without spin, by our plane-wave PAW DFT code, at 500 eV on a shifted 3×3×3 mesh. The formula's delta function is broadened to a half-width of 0.1 eV at 1/e of its height. The conductivity is averaged over the axes. The structure is VASP's relaxed one, with no thermal motion, so the temperature enters only by the Fermi function. Spin–orbit coupling, localisation beyond the cell, and a real sample's impurities, voids and surfaces are left out.", "known_error": "It narrowly missed our bar on 93 measured amorphous metals with under 40% of Mn, Fe and Co. It was about 10% low on average, and the root-mean-square error of the logarithm was 26% (32% among films), against 53% for one constant. By a split made afterwards, the 71 that are based on transition metals give 21% against 28%, with 83% of clearly different pairs in the right order, where our bar is 85%. All ten that measure over 300 µΩ cm came out at 0.4 to 0.7 of that. Only one of the 93 held nitrogen, and none was a boride or phosphide of an early transition metal.", "at_300_k_microohm_cm": 153.0, "at_other_broadenings_microohm_cm": {"0.05 eV": 156.0, "0.2 eV": 152.0, "0.4 eV": 148.0}, "notes_on_the_results": {"cautions": ["Among the checked alloys that were calculated at 100 to 200 µΩ cm, one constant did as well as this method (22%), so a small difference from another such alloy may not be real."]}}, "density_of_states": {"method": "Our sums over the same levels, in r²SCAN without spin, by our plane-wave PAW DFT code, each broadened by exp(−x²/s²) with s = 0.15 eV, and counting both spins.", "known_error": "It wasn't checked against measurements. A measured Sommerfeld coefficient is larger than the bare one, by the electrons' coupling to vibrations and spins.", "at_the_fermi_level_per_ev_and_atom": 1.3}, "run_times": ["r²SCAN ground state and Kubo–Greenwood sums in our DFT code (100 atoms): 373 s on 16 vCPUs (AMD EPYC)."]}